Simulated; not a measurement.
{"formula": "AlP", "crystal": "AlP", "space_group": "F-43m", "property": "how much a point defect lowers the lattice thermal conductivity", "of": {"defect": "F on P's site", "site": "4c (0.25, 0.25, 0.25)", "charge": 0, "unpaired_electrons": 0, "guest's_distance_from_that_site_in_r²SCAN_Å": 1.25, "masses_amu": {"F": 19.0, "P": 31.0}, "1e20_per_cm3_as_percent_of_the_atoms": 0.2}, "series": ["Defects on P's site in AlP, at a charge of 0, as scatterers of heat", "F on P's site in AlP, at each charge, as a scatterer of heat", "F on P's site in different crystals, at a charge of 0, as a scatterer of heat"], "method": {"programs": "VASP 6.6.1 for the forces, phono3py 4.13 for three-phonon scattering and the Boltzmann equation, FourPhonon 1.3 for four-phonon scattering, and our own scripts for the sum over the three lowest branches, isotope scattering (by Tamura's formula), relaxations, force constants and T-matrix", "steps": ["The defect's spin and starting structure were taken from a separate search of ours in VASP, among several structures. By that search's energies in r²SCAN, set against HSE06's band edges, this is its stable charge for Fermi levels from 1.22 to 2.28 eV above the valence-band top, in a gap of 2.28 eV.", "It was relaxed in r²SCAN in supercells of 64 and 216 sites, and from r²SCAN's structure in HSE06 and in PBEsol in 64, each at that method's own lattice constants. Since one k-point can distort a defect in the small supercell, r²SCAN relaxed it there with 4 symmetric ones, and the force that one alone then leaves was taken out of the other two methods' relaxations. Its distances and stretching constants are given for the large supercell in r²SCAN, and for the small one in the other two.", "In each of those, force constants were calculated for the guest and its first neighbours, and for any far-moved or spin-bearing atoms and their neighbours, by moves of ±0.02 Å, with symmetry used for equivalent atoms. In r²SCAN's small supercell that was done for the nearest 19 atoms, out to about the second neighbours, and every method takes the outer ones' part from there. HSE06 and PBEsol take the change from the small supercell to the large one from r²SCAN. Further out, to about 11 Å, the change in the force constants comes from the defect's strain and the pure crystal's third-order constants.", "Each phonon's rate of scattering is the T-matrix's, which holds to all orders for one defect in an endless crystal (after Mingo and others, 2010). It's averaged over the defect's orientations, multiplied by the concentration, and added to the phonon's other rates. A rate that is given for a frequency is a weighted mean over the phonons within about 12% of it, each scaled to it as the fourth power (or within about 20% and as the square, for the pure crystal's). So near a sharp resonance it can be far from the rate at that very frequency. Mass and bonds interfere, so their separate parts don't add up to the whole. A resonance here is a frequency at which one scattering channel's phase shift rises through an odd multiple of π/2, where that channel scatters as strongly as it can. It may be sharp or very broad, and is counted only if the shift goes on by at least 0.1π before it falls back. The shifts are found with the crystal's spectrum smoothed over about 0.2% of its highest frequency, so a resonance that needs a sharper feature of that spectrum, such as a flat band's edge, isn't counted. In 200 tests on coarser grids of frequencies and wavevectors, 96% gave the same result within 3%. In the others the lowest resonance moved by up to 60%, or was found on only one grid.", "The pure crystal was relaxed in each method, at 0 K and with no thermal expansion. HSE06's was relaxed in r²SCAN with the hybrid's change in the forces and stress added, as found in a supercell of 64 atoms.", "Its harmonic force constants come from moving each atom by ±0.02 Å, in r²SCAN in a supercell of 216 atoms. HSE06's and PBEsol's are those, plus the method's own difference from r²SCAN in 64 atoms. Each supercell has one k-point, away from Γ, and a cutoff of 420 eV. The dipoles' long-range part has VASP's Born charges in PBEsol, and the electronic permittivity in r²SCAN from our DFT code. It's multiplied by 1.00 in HSE06 and 0.90 in PBEsol, as fitted to their distant force constants.", "Its third- and fourth-order constants were fitted to the forces in small, randomly shaken supercells, in r²SCAN and in PBEsol. HSE06 has no fit of its own. It takes r²SCAN's, with the third order multiplied by 1.00, the ratio of the two methods' cubic forces in one shaken supercell.", "The conductivity is the lattice's alone, with three-phonon, four-phonon and natural isotope scattering, and is a mean over directions unless one is named. Relaxation times were summed over a mesh of 29,791 wavevectors, except in the three lowest branches, which our own script summed over 6,000 distinct ones that crowd towards Γ. There the three- and four-phonon rates are interpolated, with the three-phonon ones near Γ calculated on meshes two and four times as fine. For longer waves than were calculated, both are taken to fall as the square of the frequency. What the full solution of the Boltzmann equation adds to the relaxation times' result was taken from a mesh of 9,261 wavevectors, and the tunnelling between branches was added."], "known_error": "This method missed our pass mark against measurements at 300 K. For 11 impurities that give few free carriers, r²SCAN's added thermal resistivity is typically off by a factor of 1.6, either way, where the mark was 1.5. The worst three are off by 2.5 to 3, and the conductivity itself typically by 22%. Of 21 pairs of their samples that differ clearly, 15 are in the right order. A twelfth impurity gave no result. The change in the force constants is cut off beyond the nearest atoms, in every method alike. Against r²SCAN's own forces for a frozen sound wave, on ten dopants, that put the bonds' part of the scattering off by about 10% in the middle of the acoustic band, and by a typical factor of 1.5 (2.7 at worst) at the lowest frequencies tested, either way. Against published calculations of 12 defects, r²SCAN's added resistivity is within 40% for nine. For three shallow dopants it's about two to four times smaller than theirs, which we haven't explained."}, "results": {"r²SCAN": {"mean_conductivity_at_300_K_W_per_m_K": {"pure": 107, "1e17 per cm³": 107, "1e18 per cm³": 105, "1e19 per cm³": 88.0, "1e20 per cm³": 44.4, "1e21 per cm³": 16.6}, "defects_per_cm3_that_lower_it_by": {"a tenth": 4.8e+18, "half": 6.1e+19}, "with_1e20_defects_per_cm3": {"fall_at_300_K_percent": 59, "added_thermal_resistivity_at_300_K_m_K_per_kW": 13, "conductivity_at_300_K_with_part_of_the_scattering_W_per_m_K": {"the change of mass alone": 99.4, "the change of the bonds alone": 42.9}, "other_conductivities_W_per_m_K": {"at 200 K": {"pure": 195, "with_defects": 62.6}, "at 400 K": {"pure": 73.8, "with_defects": 35.7}, "at 600 K": {"pure": 44.3, "with_defects": 26.0}, "with boundaries that limit free paths to 20 nm, at 300 K": {"pure": 14.5, "with_defects": 9.91}, "with boundaries that limit free paths to 100 nm, at 300 K": {"pure": 37.5, "with_defects": 17.8}, "with boundaries that limit free paths to 1000 nm, at 300 K": {"pure": 76.3, "with_defects": 28.3}}, "below_which_half_of_the_heat_is_carried_by_relaxation_times_at_300_K": {"frequency_THz": {"pure": 3.4}, "free_path_nm": {"pure": 190}}, "mean_scattering_rates_of_phonons_at_300_K_per_ns": {"1 THz": {"by_the_defects": 0.3, "by_their_mass_alone": 0.0064, "by_their_bonds_alone": 0.31, "in_the_pure_crystal": 2.7}, "1.5 THz": {"by_the_defects": 1.9, "by_their_mass_alone": 0.034, "by_their_bonds_alone": 2.1, "in_the_pure_crystal": 5.5}, "2 THz": {"by_the_defects": 9.7, "by_their_mass_alone": 0.12, "by_their_bonds_alone": 12, "in_the_pure_crystal": 6.9}, "3 THz": {"by_the_defects": 120, "by_their_mass_alone": 0.81, "by_their_bonds_alone": 160, "in_the_pure_crystal": 25}, "4 THz": {"by_the_defects": 96, "by_their_mass_alone": 4.0, "by_their_bonds_alone": 99, "in_the_pure_crystal": 40}, "6 THz": {"by_the_defects": 130, "by_their_mass_alone": 9.1, "by_their_bonds_alone": 120, "in_the_pure_crystal": 56}}}, "lowest_resonance": {"frequency_THz": 6.5}, "the_guest's_neighbours": [{"to": "2 Al", "distance_Å": 1.86, "stretching_constant_eV_per_Å2": 4.5}, {"to": "2 Al", "distance_Å": 3.11, "stretching_constant_eV_per_Å2": 0.3}], "P's_neighbours_in_the_pure_crystal": [{"to": "4 Al", "distance_Å": 2.37, "stretching_constant_eV_per_Å2": 6.3}], "principal_stiffnesses_against_moving_that_atom_alone_eV_per_Å2": {"F": [2.6, 3.4, 11.3], "P in the pure crystal": [12.5, 12.5, 12.5]}}, "HSE06": {"mean_conductivity_at_300_K_W_per_m_K": {"pure": 107, "1e17 per cm³": 107, "1e18 per cm³": 104, "1e19 per cm³": 87.4, "1e20 per cm³": 44.5, "1e21 per cm³": 16.8}, "defects_per_cm3_that_lower_it_by": {"a tenth": 4.7e+18, "half": 6.2e+19}, "with_1e20_defects_per_cm3": {"fall_at_300_K_percent": 58, "added_thermal_resistivity_at_300_K_m_K_per_kW": 13, "conductivity_at_300_K_with_part_of_the_scattering_W_per_m_K": {"the change of mass alone": 99.3, "the change of the bonds alone": 43.0}, "other_conductivities_W_per_m_K": {"at 200 K": {"pure": 194, "with_defects": 62.9}, "at 400 K": {"pure": 73.2, "with_defects": 35.6}, "at 600 K": {"pure": 44.3, "with_defects": 26.0}, "with boundaries that limit free paths to 20 nm, at 300 K": {"pure": 14.3, "with_defects": 9.79}, "with boundaries that limit free paths to 100 nm, at 300 K": {"pure": 36.7, "with_defects": 17.5}, "with boundaries that limit free paths to 1000 nm, at 300 K": {"pure": 75.0, "with_defects": 28.0}}, "below_which_half_of_the_heat_is_carried_by_relaxation_times_at_300_K": {"frequency_THz": {"pure": 3.2}, "free_path_nm": {"pure": 220}}, "mean_scattering_rates_of_phonons_at_300_K_per_ns": {"1 THz": {"by_the_defects": 0.3, "by_their_mass_alone": 0.0065, "by_their_bonds_alone": 0.31, "in_the_pure_crystal": 2.7}, "1.5 THz": {"by_the_defects": 2.0, "by_their_mass_alone": 0.035, "by_their_bonds_alone": 2.1, "in_the_pure_crystal": 5.5}, "2 THz": {"by_the_defects": 10, "by_their_mass_alone": 0.12, "by_their_bonds_alone": 13, "in_the_pure_crystal": 6.8}, "3 THz": {"by_the_defects": 120, "by_their_mass_alone": 0.84, "by_their_bonds_alone": 150, "in_the_pure_crystal": 24}, "4 THz": {"by_the_defects": 94, "by_their_mass_alone": 4.1, "by_their_bonds_alone": 98, "in_the_pure_crystal": 42}, "6 THz": {"by_the_defects": 140, "by_their_mass_alone": 9.4, "by_their_bonds_alone": 120, "in_the_pure_crystal": 55}}}, "lowest_resonance": {"frequency_THz": 6.3}, "the_guest's_neighbours": [{"to": "2 Al", "distance_Å": 1.87, "stretching_constant_eV_per_Å2": 3.8}, {"to": "2 Al", "distance_Å": 3.1, "stretching_constant_eV_per_Å2": 0.3}], "P's_neighbours_in_the_pure_crystal": [{"to": "4 Al", "distance_Å": 2.37, "stretching_constant_eV_per_Å2": 6.5}], "principal_stiffnesses_against_moving_that_atom_alone_eV_per_Å2": {"F": [2.5, 3.3, 10.4], "P in the pure crystal": [12.7, 12.7, 12.7]}}, "PBEsol": {"mean_conductivity_at_300_K_W_per_m_K": {"pure": 84.3, "1e17 per cm³": 84.0, "1e18 per cm³": 81.8, "1e19 per cm³": 67.9, "1e20 per cm³": 36.4, "1e21 per cm³": 14.2}, "defects_per_cm3_that_lower_it_by": {"a tenth": 4.1e+18, "half": 6.6e+19}, "with_1e20_defects_per_cm3": {"fall_at_300_K_percent": 57, "added_thermal_resistivity_at_300_K_m_K_per_kW": 16, "conductivity_at_300_K_with_part_of_the_scattering_W_per_m_K": {"the change of mass alone": 80.1, "the change of the bonds alone": 35.4}, "other_conductivities_W_per_m_K": {"at 200 K": {"pure": 153, "with_defects": 51.8}, "at 400 K": {"pure": 57.6, "with_defects": 28.8}, "at 600 K": {"pure": 34.6, "with_defects": 20.6}, "with boundaries that limit free paths to 20 nm, at 300 K": {"pure": 12.0, "with_defects": 8.46}, "with boundaries that limit free paths to 100 nm, at 300 K": {"pure": 28.6, "with_defects": 14.5}, "with boundaries that limit free paths to 1000 nm, at 300 K": {"pure": 57.2, "with_defects": 22.5}}, "below_which_half_of_the_heat_is_carried_by_relaxation_times_at_300_K": {"frequency_THz": {"pure": 2.6}, "free_path_nm": {"pure": 310}}, "mean_scattering_rates_of_phonons_at_300_K_per_ns": {"1 THz": {"by_the_defects": 0.48, "by_their_mass_alone": 0.0081, "by_their_bonds_alone": 0.5, "in_the_pure_crystal": 3.0}, "1.5 THz": {"by_the_defects": 3.7, "by_their_mass_alone": 0.044, "by_their_bonds_alone": 4.2, "in_the_pure_crystal": 6.0}, "2 THz": {"by_the_defects": 30, "by_their_mass_alone": 0.16, "by_their_bonds_alone": 42, "in_the_pure_crystal": 7.8}, "3 THz": {"by_the_defects": 96, "by_their_mass_alone": 1.4, "by_their_bonds_alone": 100, "in_the_pure_crystal": 37}, "4 THz": {"by_the_defects": 92, "by_their_mass_alone": 6.5, "by_their_bonds_alone": 94, "in_the_pure_crystal": 71}, "6 THz": {"by_the_defects": 170, "by_their_mass_alone": 12, "by_their_bonds_alone": 120, "in_the_pure_crystal": 87}}}, "lowest_resonance": {"frequency_THz": 2.5}, "the_guest's_neighbours": [{"to": "2 Al", "distance_Å": 1.87, "stretching_constant_eV_per_Å2": 3.9}, {"to": "2 Al", "distance_Å": 3.07, "stretching_constant_eV_per_Å2": 0.2}], "P's_neighbours_in_the_pure_crystal": [{"to": "4 Al", "distance_Å": 2.37, "stretching_constant_eV_per_Å2": 6.3}], "principal_stiffnesses_against_moving_that_atom_alone_eV_per_Å2": {"F": [2.0, 2.8, 10.2], "P in the pure crystal": [11.8, 11.8, 11.8]}}}, "agreement": "At 300 K, 1e20 of these defects per cm³ lower the mean conductivity by 59% in r²SCAN, 58% in HSE06 and 57% in PBEsol. So the methods agree closely on the added resistivity, whose largest value is 1.19 times the smallest. Beside that of the P that it replaces, the guest's mean stiffness is 54% lower in r²SCAN, 57% lower in HSE06 and 58% lower in PBEsol. In every method the change of the bonds alone scatters more than that of mass. The lowest resonance is at 6.5 THz in r²SCAN, 6.3 THz in HSE06 and 2.5 THz in PBEsol.", "structure": {"host": {"cell_in_Å": {"r²SCAN": {"a": 5.473}, "HSE06": {"a": 5.47}, "PBEsol": {"a": 5.471}}, "sites_in_r²SCAN": [["Al", "4a", 0.0, 0.0, 0.0], ["P", "4c", 0.25, 0.25, 0.25]], "starting_structure": "a measured one from the Crystallography Open Database"}, "the_guest's_place_in_r²SCAN_as_fractions_of_the_cell": [0.25, 0.021, 0.25], "nearby_atoms_in_r²SCAN_in_Å_from_the_guest_with_x_along_a_and_y_in_the_plane_of_a_and_b": [["F", 0.0, 0.0, 0.0], ["Al", -1.29, -0.32, -1.3], ["Al", 1.3, -0.32, 1.29], ["Al", 1.06, 2.72, -1.06], ["Al", -1.06, 2.73, 1.06], ["P", -2.76, -1.55, 0.03], ["P", -0.03, -1.55, 2.76], ["P", 2.77, -1.55, -0.03], ["P", 0.03, -1.55, -2.77], ["Al", -1.39, -2.92, 1.39], ["Al", 1.39, -2.92, -1.39], ["P", 2.56, 1.32, -2.56], ["P", -2.55, 1.32, 2.55], ["P", -2.61, 1.21, -2.61], ["P", 2.61, 1.21, 2.61]]}, "notes": {"on all the methods": ["These values are for this defect alone, spread at random, with no clusters or precipitates. The higher concentrations may be far more than the crystal can dissolve.", "In r²SCAN the guest has moved 1.2 Å off the site of the P that it replaces, so it isn't a plain substitution, and is more like an interstitial beside a vacancy.", "Spin–orbit coupling is left out.", "In r²SCAN, the added resistivity at 1e20 per cm³ changes by 0.15% without the finest mesh of wavevectors, by relaxation times, and by 0.73% if the second neighbours' own force constants come from the strain alone.", "The pure crystal's own force constants and scattering rates were calculated once beforehand, in 86 core-hours, which the runs below leave out."]}, "run_times": ["r²SCAN relaxation in VASP, 2 runs (64 to 216 atoms): 341 to 1,151 s each on 32 vCPUs (AMD EPYC, Intel Xeon).", "r²SCAN relaxation in VASP (64 atoms): 40 s on 16 vCPUs (AMD EPYC).", "r²SCAN force constants in VASP (64 atoms): 1,021 s on 16 vCPUs (AMD EPYC).", "the change in the force constants, and the supercell's stability, 4 runs: 2 s each on 4 vCPUs (AMD EPYC).", "r²SCAN force constants in VASP, 5 runs (216 atoms): 920 to 1,487 s each on 32 vCPUs (AMD EPYC, Intel Xeon).", "the T-matrix, and the Boltzmann equation in phono3py, 3 runs: 386 to 492 s each on 16 vCPUs (AMD EPYC, Intel Xeon).", "the scattering's phase shifts, for any resonances, 3 runs: 80 to 117 s each on 16 vCPUs (AMD EPYC).", "HSE06 relaxation in VASP (64 atoms): 269 s on 16 vCPUs (AMD EPYC).", "HSE06 force constants in VASP, 2 runs (64 atoms): 490 to 2,126 s each on 16 vCPUs (AMD EPYC).", "PBEsol relaxation in VASP (64 atoms): 91 s on 16 vCPUs (AMD EPYC).", "PBEsol force constants in VASP (64 atoms): 355 s on 16 vCPUs (AMD EPYC)."]}